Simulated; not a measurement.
{"formula": "Pd5Sn2", "space_group": "Cccm", "property": "Bader charges", "method": {"name": "r²SCAN, with Bader's analysis of the density", "program": "our DFT code", "known_error": "In our tests on over 100 crystals, our DFT code's and VASP's mean charges of an element differed by 0.01 e in the median, and by about 0.3 e at most, in perchlorates, where our DFT code's match a calculation with all the electrons."}, "notes": ["A Bader charge is not an oxidation state: in a salt it's usually smaller, and in an alloy it also counts how the atoms share the space.", "Our own script averages the atoms' charges, and gives any maximum of the density on a bond between two like atoms of a non-metal or metalloid to those atoms.", "Electrons between the atoms, as in an electride, count as an atom's unless the density has a maximum there.", "The values leave out spin–orbit coupling."], "values": {"mean_charges_e": {"Pd": -0.31, "Sn": 0.78}, "mean_basin_volumes_Å3": {"Pd": 16.9, "Sn": 16.5}}, "structure": {"cell": {"a": 6.537, "b": 12.68, "c": 5.676}, "sites": [["Pd", "4a", 0, 0, 0.25], ["Pd", "8h", 0, 0.2283, 0.25], ["Pd", "8l", 0.1897, 0.3914, 0], ["Sn", "8l", 0.2179, 0.6109, 0]], "relaxed_in": "r²SCAN", "starting_structure": "a calculated one from the Alexandria database"}, "ground_state": {"method": "r²SCAN", "program": "our DFT code", "energy_above_hull_meV_per_atom": 43, "magnetic_order": "none"}, "notes_on_the_results": {"notes": ["The remaining notes are on the crystal's structure and ground state.", "Another structure of this formula, one from Alexandria in space group Ibam, lies 26 meV per atom below the crystal."]}, "run_times": {"this_property": ["Our DFT code, r²SCAN single point with Bader charges (14 atoms, 420 k-points): 25 s on 16 vCPUs (Intel Xeon)."]}}